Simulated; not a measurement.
{"formula": "Sc4Hf2Zr", "space_group": "Immm", "property": "Bader charges", "method": {"name": "r²SCAN, with Bader's analysis of the density", "program": "our DFT code", "known_error": "In our tests on over 100 crystals, our DFT code's and VASP's mean charges of an element differed by 0.01 e in the median, and by about 0.3 e at most, in perchlorates, where our DFT code's match a calculation with all the electrons."}, "notes": ["Sites are numbered by element in the order of the structure's list, and are given only where an element's atoms differ by 0.05 e or more.", "A Bader charge is not an oxidation state: in a salt it's usually smaller, and in an alloy it also counts how the atoms share the space.", "Our own script averages the atoms' charges, and gives any maximum of the density on a bond between two like atoms of a non-metal or metalloid to those atoms.", "Electrons between the atoms, as in an electride, count as an atom's unless the density has a maximum there.", "The values leave out spin–orbit coupling."], "caution": "The crystal's structure or ground state is in some doubt; see the notes after the results.", "values": {"mean_charges_e": {"Sc": 0.64, "Hf": -1.62, "Zr": 0.69}, "charges_of_unlike_sites_e": {"Sc1": 0.39, "Sc2": 0.89}, "mean_basin_volumes_Å3": {"Sc": 19.3, "Hf": 34.2, "Zr": 20.1}}, "structure": {"cell": {"a": 3.196, "b": 5.014, "c": 20.709}, "sites": [["Sc", "4i", 0, 0, 0.1398], ["Sc", "4i", 0, 0, 0.2957], ["Hf", "4j", 0.5, 0, 0.4323], ["Zr", "2b", 0, 0.5, 0.5]], "relaxed_in": "r²SCAN", "starting_structure": "a calculated one from the Alexandria database"}, "ground_state": {"method": "r²SCAN", "program": "our DFT code", "energy_above_hull_meV_per_atom": 54, "magnetic_order": "ferromagnetic", "kind_of_order_is_decided_in_this_method": false}, "notes_on_the_results": {"notes": ["The remaining notes are on the crystal's structure and ground state.", "The magnetic order is undecided, since the lowest states are too close to rank with confidence. DFT often gives a metal weak moments that the real one lacks, so this one's may not be real."]}, "run_times": {"this_property": ["Our DFT code, r²SCAN single point with Bader charges (7 atoms, 640 k-points, spin-polarised): 42 s on 16 vCPUs (AMD EPYC)."]}}